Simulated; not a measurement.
{"formula": "Ba2(HF2)(PF6)F2", "space_group": "P-1", "property": "band gap", "method": {"name": "HSE06, without phonons or spin–orbit coupling, but for the values that name the coupling", "program": "dft"}, "structure": {"cell": {"a": 4.728, "b": 4.947, "c": 9.007, "alpha": 86.96, "beta": 77.38, "gamma": 81.25}, "sites": [["Ba", "2i", 0.3225, 0.5435, 0.3049], ["P", "1a", 0, 0, 0], ["H", "1f", 0.5, 0, 0.5], ["F", "2i", 0.0991, 0.085, 0.1494], ["F", "2i", 0.1648, 0.2344, 0.9011], ["F", "2i", 0.2059, 0.525, 0.5962], ["F", "2i", 0.2975, 0.7809, 0.9598], ["F", "2i", 0.4079, 0.0234, 0.3926]], "relaxed_in": "r²SCAN", "starting_structure": "a calculated one from the Open Quantum Materials Database"}, "values": {"band_gap_eV": 8.38, "gap_type": "direct", "valence_top_at": "Γ", "conduction_bottom_at": "Γ", "least_direct_gap_eV": 8.38, "band_gap_with_spin_orbit_eV": 8.37}, "ground_state": {"method": "r²SCAN", "program": "dft", "energy_above_hull_meV_per_atom": 20, "band_gap_eV": 7.1, "magnetic_order": "none"}, "notes_on_the_results": {"notes": ["The gap with spin–orbit coupling is HSE06's, less the 0.01 eV that the coupling takes from the gap in r²SCAN on this structure."], "on_the_method": {"known_error": "In our tests on 19 halides to which it gave over 6 eV, HSE06 was 2 eV narrower than the measured gap on average."}}, "run_times": {"this_property": ["HSE06 single point with band energies (14 atoms, 24 k-points, bands at 4 k-points): 13 s on 16 vCPUs (Intel Xeon).", "r²SCAN+SOC single point with band energies (14 atoms, 48 k-points, with a search for the band edges over many further k-points): 19 s on 16 vCPUs (Intel Xeon).", "Together these used 8.5 vCPU-minutes.", "Of these, the runs added for a study of the band edges with spin–orbit coupling (methods run: r²SCAN+SOC) used 5.1 vCPU-minutes.", "A calculation may also rest on runs that weren't added for it."]}}